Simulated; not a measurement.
{"formula": "La2CoRhGe4", "space_group": "Amm2", "property": "electric field gradients and quadrupole couplings", "method": {"name": "r²SCAN", "program": "dft", "known_error": "In our tests on 74 crystals, none a known magnet or with a U, 83 quadrupole couplings lay typically 10% from the measured ones, but small ones can be far off, and in four salts with nearly degenerate d orbitals Fe's Mössbauer splittings were mostly 1.6 to 3 times too large."}, "notes": ["The gradients are for atoms at rest. Vzz is the tensor's principal value of largest size. A coupling is the size of eQVzz/h, for the isotope's tabulated quadrupole moment Q (Stone, IAEA, INDC(NDS)-0833, 2021). A site's number counts its element's sites in the structure's order.", "The gradients are those of the magnetic state, whose order, uneven filling of the orbitals or slight distortion can give a site a gradient or an asymmetry that the structure's symmetry forbids. Where it makes a site's atoms differ, the largest is given. An NQR line leaves out the hyperfine field of that order, which would split it."], "caution": "Some of these results are doubtful; see the notes after them.", "structure": {"cell": {"a": 4.285, "b": 4.356, "c": 17.152}, "sites": [["La", "2a", 0, 0, 0], ["La", "2b", 0.5, 0, 0.2173], ["Co", "2a", 0, 0, 0.7885], ["Rh", "2b", 0.5, 0, 0.4263], ["Ge", "2a", 0, 0, 0.3533], ["Ge", "2a", 0, 0, 0.6534], ["Ge", "2b", 0.5, 0, 0.5678], ["Ge", "2b", 0.5, 0, 0.8534]], "relaxed_in": "r²SCAN", "starting_structure": "a calculated one from the Open Quantum Materials Database"}, "values": {"sites": {"La1": {"Vzz_1e21_V_per_m2": 4.07, "asymmetry": 0.52, "isotope": "139La", "quadrupole_coupling_size_MHz": 20.3, "highest_NQR_line_MHz": 4.22}, "La2": {"Vzz_1e21_V_per_m2": 2.41, "asymmetry": 0.97, "isotope": "139La", "quadrupole_coupling_size_MHz": 12.0, "highest_NQR_line_MHz": 2.31}, "Co": {"Vzz_1e21_V_per_m2": -1.44, "asymmetry": 0.62, "Vzz_axis": "along c (towards a neighbouring Ge)", "isotope": "59Co", "quadrupole_coupling_size_MHz": 14.6, "highest_NQR_line_MHz": 3.0}, "Rh": {"Vzz_1e21_V_per_m2": -3.73, "asymmetry": 0.22}, "Ge1": {"Vzz_1e21_V_per_m2": -7.15, "asymmetry": 0.13, "isotope": "73Ge", "quadrupole_coupling_size_MHz": 33.9, "highest_NQR_line_MHz": 5.64}, "Ge2": {"Vzz_1e21_V_per_m2": 9.78, "asymmetry": 0.05, "isotope": "73Ge", "quadrupole_coupling_size_MHz": 46.4, "highest_NQR_line_MHz": 7.73}, "Ge3": {"Vzz_1e21_V_per_m2": 9.64, "asymmetry": 0.19, "isotope": "73Ge", "quadrupole_coupling_size_MHz": 45.7, "highest_NQR_line_MHz": 7.59}, "Ge4": {"Vzz_1e21_V_per_m2": -7.24, "asymmetry": 0.64, "isotope": "73Ge", "quadrupole_coupling_size_MHz": 34.3, "highest_NQR_line_MHz": 5.53}}}, "ground_state": {"method": "r²SCAN", "program": "dft", "energy_above_hull_meV_per_atom": 0, "magnetic_order": "antiferromagnetic"}, "notes_on_the_results": {"notes": ["By Löwdin's projections, Co's d orbitals hold 7.93 electrons, and dxy + dx²−y² − (dxz + dyz)/2 − dz² is −0.05, with z along the axis of Vzz. These counts move charge from anions to cations, so they compare only between sites with like neighbours, and to about 0.03 electron. A positive imbalance makes Vzz more positive, but uneven p orbitals, which aren't counted, often outweigh it.", "At La1, La2, Rh, Ge1, Ge2, Ge3 and Ge4, a coarser mesh of k-points may change the gradient by up to a quarter, or by 0.04 × 10²¹ V/m² where it is small.", "Where the asymmetry is near 1, Vzz's sign and axis say little.", "The remaining notes are on the crystal's structure and ground state.", "Only some starts reach its moments, and DFT often gives such a metal moments that the real one lacks, so this one's may not be real."]}, "run_times": {"this_property": ["r²SCAN single point with electric field gradients, 2 runs (16 atoms, spin-polarised): 3.1 min (288 k-points) and 5.7 min (576 k-points) on 16 vCPUs (AMD EPYC).", "r²SCAN single point (16 atoms, 288 k-points, spin-polarised): 3.8 min on 16 vCPUs (AMD EPYC).", "Together these used 3.4 vCPU-hours."]}}